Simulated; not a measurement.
{"fragment": "ring-C6", "formula": "C6", "abbreviations": {"ring-C6": "a ring of bare carbon atoms, C6"}, "face": "CoSi(100)", "about": "Part of a survey of atoms and small clusters of C, B, Si and P, some with N or O, which a precursor or co-reactant might leave in the thermal atomic layer deposition of CoSi on itself. The slab was cut from the crystal at rev-vdW-DF2's lattice (a = 4.419 Å), and is 7.5 Å thick, with its lowest 50% of atoms held and Co and Si outermost. In rev-vdW-DF2 it had the lowest surface energy, by only 1 to 3%, of 29 endings of 6 low-index faces that aren't polar, each in its smallest cell, at chemical potentials midway between those of the film's equilibria with its two neighbouring solids. In rev-vdW-DF2's tests of this slab with Cl, CO and an adatom, a finer k-mesh than the energies' moved an energy of adsorption by up to 0.008 eV (0.5%), a wider cell (where the site was the same) by 0.005 eV (0.3%), and more held layers by 0.01 eV (0.7%), where the percentages are of those energies' mean size. The clean slab has no moment in rev-vdW-DF2, but r²SCAN+rVV10 has a magnetic state that is 20 meV an atom lower, which isn't used.", "method": "Plane-wave PAW DFT. rev-vdW-DF2 made the structures and vibrations, from starts that learned potentials proposed, and r²SCAN+rVV10, optB88-vdW and RPBE are single points on those structures. optB88-vdW is close kin to rev-vdW-DF2, so their agreement shows little, and RPBE has no dispersion, so it binds large fragments too weakly. A star marks what is adsorbed. Each fragment is alone in its cell on a clean face, where a film that grows is crowded and rough. Energies are electronic, with no zero-point energy unless they say so. The slab is Co48Si48, with its lowest 48 atoms held, in a cell of 1.17 nm² by 22.5 Å, with a dipole correction. Its k-mesh is 2×2 shifted for structures and 3×3 for energies, which are extrapolated from a Gaussian smearing of 0.2 eV. Each energy had a search for lower electronic states. rev-vdW-DF2's also tested for a magnet, and the other methods have spin only where it found one. Free molecules and solids were relaxed in rev-vdW-DF2 too, in cells and meshes of their own, and each method has one cutoff for them and the slab. Atoms count as bonded within 1.22 times the sum of their covalent radii plus 0.1 Å, and hollows of different stacking aren't told apart. Wavenumbers are with the slab held still, so by the reduced mass the stretch of a bond to one of its atoms is too low, by up to about half where that atom is much the lighter.", "search": "The learned potential PET-MAD relaxed 112 starts, which were made by docking it at random sites. It then tried 96 changes to the lowest. Another learned potential relaxed 144 more starts. DFT relaxed 3 of the proposed structures.", "known_errors": ["Against 9 binding energies of H, O and small molecules on Ru, Rh and Ir, derived from measurements, the mean absolute error was 0.33 eV (29% of the mean size) in rev-vdW-DF2, 0.49 (43%) in r²SCAN+rVV10, 0.33 (29%) in optB88-vdW and 0.29 (25%) in RPBE. In rev-vdW-DF2, all of them were too strong. RPBE's error is mostly that of NH₃ and two alkanes, which it binds too weakly or not at all. In rev-vdW-DF2, 7 differences between them of over 0.2 eV (0.61 on average) were 25% off, and 100% had the right sign. So rev-vdW-DF2 missed our pass mark (0.2 eV and 25%, with differences under 50% off and 85% right in sign). Trends between faces are barely tested. No measured case had a halogen, a precursor or a large ligand, or was on Mo or a compound.", "No measured case had B, Si, P, a bare cluster or a C–C scission, and the error in an energy of formation grows with each atom.", "A random 75 early fragments were searched again, about three times as hard and from another seed. In rev-vdW-DF2 that found a state over 0.1 eV lower (3% of a mean formation energy) in 6 of them, by at most 0.8 eV. The larger ones among them had had about 50 to 65 starts on PET-MAD, where later ones have 112."], "formation_energy_eV": {"reaction": "6 CH4(g) → ring-C6* + 12 H2(g)", "rev-vdW-DF2": 12.46, "r²SCAN+rVV10": 13.54, "optB88-vdW": 12.48, "RPBE": 14.41, "range": "1.95 eV, 15% of their mean size (1.08 eV without RPBE)", "signs": "agree"}, "formation_energy_per_atom_eV": {"rev-vdW-DF2": 2.08, "r²SCAN+rVV10": 2.26, "optB88-vdW": 2.08, "RPBE": 2.4}, "in_rev-vdW-DF2": {"bonded": "C to 1 Co and 1 Si (×4); C to 1 Si; C to 2 Co and 1 Si", "bonds_to_the_slab_Å": {"C1–Si(s)": [1.93], "C1–Co(s)": [2.22], "C2–Co(s)": [1.86], "C2–Si(s)": [2.28], "C3–Si(s)": [1.87], "C4–Co(s)": [1.84], "C4–Si(s)": [2.28], "C5–Co(s)": [2.02, 2.23], "C5–Si(s)": [2.03], "C6–Si(s)": [1.87], "C6–Co(s)": [2.05]}, "own_bonds_Å": {"C1–C2": 1.41, "C2–C3": 1.42, "C3–C4": 1.41, "C4–C5": 1.43, "C1–C6": 1.46, "C5–C6": 1.43}, "bader_charge_e": -3.17, "bader_charges_e": {"C1": -0.66, "C2": -0.24, "C3": -0.61, "C4": -0.27, "C5": -0.67, "C6": -0.73}, "work_function_eV": {"clean": 4.79, "with_it": 5.04}, "d_band_centre_of_the_bonded_atoms_when_clean_eV": -1.15, "largest_move_of_a_slab_atom_Å": 0.78, "poses_and_their_eV_above_it_on_the_structures_mesh": [["C to 1 Co and 1 Si (×4); C to 1 Si; C to 2 Co and 1 Si", 0.0], ["C to 1 Co and 1 Si (×3); C to 2 Co (×2); C to 2 Co and 1 Si", 0.41], ["C to 2 Co and 1 Si; C to 1 Si; C to 1 Co (×2); C to 1 Co and 1 Si (×2)", 0.42]], "structure_Å": "C1 0.00 0.00 1.30; C2 -1.00 -0.95 1.59; C3 -2.37 -0.64 1.83; C4 -2.72 0.68 1.48; C5 -1.81 1.67 0.99; C6 -0.41 1.38 1.03; Si(s) 1.46 -0.30 0.07; Co(s) -0.39 -1.79 0.04; Si(s) -2.67 -1.08 0.03; Co(s) -3.62 1.51 0.10; Co(s) -0.94 0.71 -0.83; Si(s) -1.99 3.09 -0.45; Si(s) 0.78 2.49 0.11"}, "notes_on_the_results": {"doubts": ["It moves an atom of the slab by 0.78 Å, so it doesn't simply lie on the face as that was cut."]}, "run_times": ["a search for a fragment's poses with the learned potential PET-MAD (102 atoms): 1,095 s on 16 vCPUs (Intel Xeon).", "relaxations with a learned potential, and not DFT (102 atoms): 17 s on one shared H100.", "rev-vdW-DF2 relaxation of a slab, 4 runs (96 to 102 atoms): 26 to 227 s each on 16 vCPUs (AMD EPYC, Intel Xeon).", "rev-vdW-DF2 single point on a slab, with a search for lower electronic states, 3 runs (96 to 102 atoms): 20 to 724 s each on 16 vCPUs (AMD EPYC, Intel Xeon).", "r²SCAN+rVV10 single point on a slab, with a search for lower electronic states, 2 runs (96 to 102 atoms): 140 to 209 s each on 16 vCPUs (AMD EPYC).", "optB88-vdW single point on a slab, with a search for lower electronic states, 2 runs (96 to 102 atoms): 38 to 55 s each on 16 vCPUs (AMD EPYC).", "RPBE single point on a slab, with a search for lower electronic states, 2 runs (96 to 102 atoms): 33 to 111 s each on 16 vCPUs (AMD EPYC, Intel Xeon).", "rev-vdW-DF2 force constants of an adsorbate by finite differences in the DFT code (102 atoms): 559 s on 16 vCPUs (AMD EPYC)."]}